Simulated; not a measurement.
{"material": "amorphous SiO₂/largely crystalline HfO₂ with an oxide layer of 50% Ag and 50% Mg", "family": "dipole layers between amorphous silica and largely crystalline hafnia", "design": {"dopant": "Mg", "codopant": "Ag", "share": 50}, "added_cations_1e14_per_cm2": {"Ag": 3.63, "Mg": 3.63}, "method": "Learned potentials made this structure. NEP89 quenched the two films, and PET-MAD relaxed them, and then, with every mass set to 25 u, melted the middle of the stack at 5000 K, held it at 3200 K for 4.5 ps, cooled it to 1400 K in 9 ps and then to 100 K, and relaxed it. r²SCAN at 500 eV (PAW, Γ point, dipole correction) then relaxed it for up to 12 steps, towards 0.12 eV/Å. Atoms tagged 0 stayed where the potentials put them, and those tagged 2 moved as one body. The undoped stacks' and crystalline oxides' values were calculated beforehand in the DFT code, with the same PAW files. A threshold shift is the vacuum step of a blank, which is the same stack with a layer of HfO₂, less this stack's.", "check_against_measurements": "This method missed its check: for six elements, differences between mean shifts were 0.32 V off, where 0.25 was allowed and predicting no change gives 0.44. That supports a large change's direction, and not its size. The other quantities are unchecked. No measured shift was compared for Ag.", "limits": "There is no silicon channel, gate metal or fixed charge, and the layer was put at the interface by hand. The potentials have no explicit long-range electrostatics. PET-MAD's energies favour large dipoles more than r²SCAN's do, so it probably exaggerates differences between layers. The slab's free faces can set its gap. The melt's height is fixed by an assumed volume for each oxide, which the added thickness mostly repeats.", "note": "This is one small glass. Its step scatters from glass to glass by 0.6 to 1.2 V, depending on the layer, so only the mean of many is a prediction. A state's shares are as the DFT code divides it among the atoms, and another division would give other shares.", "zero_of_the_shifts": "The blank only adds HfO₂ to HfO₂, which should shift nothing, yet its vacuum step lies 0.26 ± 0.05 V from that of the stack with no layer, for an unknown cause. So the zero of these shifts is unsure by about that much, and those from the blank were mostly more negative than the measured ones.", "threshold_shift_of_all_cells_V": {"mean": -0.776, "standard_error": 0.081, "cells": 123, "mean_from_the_stack_with_no_layer": -0.506}, "r2SCAN": {"vacuum_step_hafnia_less_silica_eV": -2.281, "slab_gap_eV": 2.771, "highest_filled_state_shares": {"Si": 0.01, "O": 0.4, "Hf": 0.01, "Ag": 0.57, "Mg": 0.0}, "lowest_empty_state_shares": {"Si": 0.01, "O": 0.41, "Hf": 0.15, "Ag": 0.4, "Mg": 0.03}, "threshold_shift_V": 0.44, "largest_force_left_eV_per_angstrom": 0.114, "dopants": {"Ag": {"effective_coordination_number": 2.8, "oxygen_bond_angstrom": 2.243, "share_of_its_oxygens_on_Si": 0.27, "share_of_its_oxygens_on_Hf": 0.82}, "Mg": {"effective_coordination_number": 4.38, "oxygen_bond_angstrom": 2.038, "share_of_its_oxygens_on_Si": 0.67, "share_of_its_oxygens_on_Hf": 0.47}}, "Si_O_Si_bridges": 42, "oxygens_on_one_Si": 12, "O_O_bonds": 0}, "structure_from_the_learned_potentials": {"cell_angstrom": [10.5, 10.5, 28.0], "elements": "Si O O O O Si Si O O O Si O Si O O Si Si O Si Si O O O O O O O Si O O Si O O O O O O O Si O Si Si O O Si O Si O O O O Si O O O O Si O O O Si O O Si O O Si O O Si Si Si O O O O Hf O O Hf Hf O O O O O Hf O O O O O Hf O O O Hf O O O O O O Hf O O Hf Hf Hf O O O O O Hf O O Hf Hf Hf O O Hf O O Hf O O O O Hf Hf O O Hf O Hf O Hf Hf O Hf Hf O Ag O O O Mg Ag Ag Mg O O Mg Mg Ag O", "tags": "11111010010010001101010101001101001111001001101010010010000111100101101111211121121112111212112221221111212212122111111222222121212211222212222211111111111111", "positions_angstrom": [[6.318, 3.661, 11.367], [7.525, 7.122, 12.929], [4.3, 6.075, 12.22], [7.398, 9.951, 15.147], [5.394, 4.539, 10.341], [1.683, 9.349, 5.76], [9.424, 6.331, 9.416], [3.358, 4.165, 8.356], [4.925, 0.256, 5.518], [8.866, 6.923, 10.807], [9.61, 0.079, 5.945], [5.833, 0.377, 7.985], [3.78, 2.368, 11.371], [0.012, 7.313, 8.637], [5.95, 8.423, 5.188], [5.747, 9.278, 8.255], [7.971, 1.831, 9.803], [2.154, 5.506, 13.752], [7.364, 8.308, 6.033], [6.263, 10.061, 10.968], [2.105, 6.207, 7.604], [10.407, 5.003, 12.343], [8.967, 1.576, 5.767], [6.825, 4.559, 12.567], [4.511, 8.769, 7.309], [5.427, 9.214, 9.81], [7.072, 8.589, 7.616], [4.584, 9.181, 5.715], [9.293, 1.147, 10.397], [3.014, 1.024, 11.867], [1.116, 0.447, 8.065], [5.345, 2.428, 11.796], [8.209, 4.13, 6.457], [3.106, 8.949, 5.037], [6.827, 7.272, 15.507], [2.624, 9.12, 11.85], [6.755, 0.89, 10.201], [7.644, 9.188, 11.156], [8.014, 2.541, 6.689], [8.266, 6.064, 8.357], [6.301, 8.805, 15.568], [0.682, 6.831, 7.232], [0.907, 7.991, 6.154], [0.581, 0.234, 12.024], [7.495, 7.63, 11.43], [1.533, 2.036, 8.05], [10.075, 1.462, 11.772], [8.243, 2.182, 8.261], [1.774, 5.058, 10.237], [2.145, 10.183, 7.072], [6.48, 2.259, 6.281], [1.939, 10.41, 11.204], [10.131, 0.107, 7.502], [10.202, 5.732, 6.576], [5.508, 10.175, 12.317], [7.892, 6.78, 5.863], [8.597, 5.654, 6.807], [3.987, 2.076, 7.09], [8.492, 9.428, 5.625], [9.901, 4.825, 9.79], [0.462, 4.364, 10.932], [3.816, 6.458, 9.585], [7.666, 3.218, 10.585], [5.31, 1.259, 6.722], [0.48, 10.253, 5.066], [3.562, 2.169, 9.776], [3.064, 2.584, 8.288], [1.534, 10.462, 9.604], [6.238, 6.968, 10.647], [2.675, 5.5, 8.923], [4.926, 6.05, 10.696], [3.562, 4.906, 13.172], [2.198, 8.561, 17.101], [0.357, 5.496, 15.798], [2.034, 9.401, 21.149], [0.234, 0.368, 19.254], [8.936, 0.772, 15.033], [4.85, 1.252, 16.84], [9.032, 9.401, 21.148], [3.771, 10.03, 16.546], [2.104, 7.21, 18.81], [3.784, 9.074, 22.962], [3.659, 2.595, 19.078], [7.154, 2.642, 18.333], [1.681, 3.012, 17.004], [2.029, 1.428, 20.948], [0.439, 4.613, 17.626], [2.994, 0.413, 14.904], [1.523, 2.907, 14.079], [5.533, 4.149, 21.148], [0.284, 5.713, 19.368], [9.034, 4.153, 21.151], [5.643, 8.626, 19.079], [9.172, 1.536, 13.114], [3.782, 1.382, 22.902], [0.282, 6.634, 22.912], [3.784, 0.014, 21.431], [4.26, 10.357, 19.145], [7.283, 6.633, 22.907], [2.034, 4.152, 21.146], [2.208, 5.602, 17.759], [9.128, 0.529, 17.181], [5.691, 9.11, 17.13], [5.348, 1.615, 18.755], [0.286, 3.823, 22.961], [7.312, 7.606, 19.08], [5.532, 7.928, 22.538], [0.282, 0.016, 21.432], [0.108, 4.275, 14.313], [7.282, 3.823, 22.963], [8.954, 5.498, 17.59], [0.282, 9.076, 22.961], [9.03, 1.429, 20.951], [10.406, 2.927, 18.818], [1.45, 1.613, 15.491], [0.47, 2.787, 11.28], [9.838, 2.614, 15.496], [8.78, 1.545, 18.83], [9.19, 7.097, 18.774], [9.032, 7.929, 22.538], [9.034, 6.68, 20.954], [3.784, 6.632, 22.91], [5.532, 2.677, 22.537], [5.53, 1.428, 20.951], [0.282, 1.382, 22.904], [1.772, 1.926, 18.791], [7.281, 9.074, 22.962], [1.979, 0.53, 17.348], [5.53, 6.676, 20.954], [7.144, 0.179, 19.356], [9.033, 2.677, 22.537], [2.032, 7.93, 22.541], [0.375, 8.304, 19.056], [4.02, 7.553, 19.061], [0.283, 5.268, 21.438], [5.534, 9.399, 21.145], [3.784, 5.266, 21.436], [7.284, 1.381, 22.908], [0.261, 9.626, 17.461], [7.283, 5.264, 21.436], [2.031, 6.68, 20.957], [2.033, 2.677, 22.533], [7.284, 0.015, 21.434], [3.783, 3.823, 22.961], [2.35, 6.915, 15.547], [4.785, 9.069, 14.922], [4.66, 4.714, 14.363], [9.48, 8.114, 16.97], [6.372, 5.864, 14.046], [4.748, 3.002, 15.62], [1.937, 7.366, 12.701], [3.909, 10.017, 13.27], [3.203, 3.682, 12.141], [0.192, 10.437, 15.3], [8.528, 5.465, 12.559], [8.754, 6.581, 15.841], [7.729, 3.72, 16.415], [8.586, 5.064, 14.529]]}, "structure_after_r2SCAN": {"cell_angstrom": [10.5, 10.5, 28.0], "elements": "Si O O O O Si Si O O O Si O Si O O Si Si O Si Si O O O O O O O Si O O Si O O O O O O O Si O Si Si O O Si O Si O O O O Si O O O O Si O O O Si O O Si O O Si O O Si Si Si O O O O Hf O O Hf Hf O O O O O Hf O O O O O Hf O O O Hf O O O O O O Hf O O Hf Hf Hf O O O O O Hf O O Hf Hf Hf O O Hf O O Hf O O O O Hf Hf O O Hf O Hf O Hf Hf O Hf Hf O Ag O O O Mg Ag Ag Mg O O Mg Mg Ag O", "tags": "11111010010010001101010101001101001111001001101010010010000111100101101111211121121112111212112221221111212212122111111222222121212211222212222211111111111111", "positions_angstrom": [[6.388, 3.613, 11.386], [7.551, 7.061, 12.889], [4.369, 6.075, 12.155], [7.69, 9.92, 15.089], [5.497, 4.497, 10.335], [1.683, 9.349, 5.76], [9.457, 6.28, 9.386], [3.358, 4.165, 8.356], [4.925, 0.256, 5.518], [8.924, 6.803, 10.813], [9.61, 0.079, 5.945], [5.833, 0.377, 7.985], [3.867, 2.328, 11.323], [0.012, 7.313, 8.637], [5.95, 8.423, 5.188], [5.747, 9.278, 8.255], [8.052, 1.813, 9.802], [2.18, 5.489, 13.583], [7.364, 8.308, 6.033], [6.374, 10.006, 10.934], [2.105, 6.207, 7.604], [10.42, 4.914, 12.257], [8.967, 1.576, 5.767], [6.842, 4.487, 12.628], [4.511, 8.769, 7.309], [5.46, 9.201, 9.816], [7.072, 8.589, 7.616], [4.584, 9.181, 5.715], [9.394, 1.133, 10.358], [3.106, 0.987, 11.833], [1.116, 0.447, 8.065], [5.428, 2.355, 11.76], [8.209, 4.13, 6.457], [3.106, 8.949, 5.037], [7.062, 7.261, 15.478], [2.73, 9.092, 11.779], [6.861, 0.838, 10.176], [7.744, 9.105, 11.073], [8.014, 2.541, 6.689], [8.266, 6.064, 8.357], [6.565, 8.803, 15.505], [0.682, 6.831, 7.232], [0.907, 7.991, 6.154], [0.677, 0.207, 12.0], [7.557, 7.557, 11.383], [1.533, 2.036, 8.05], [10.207, 1.456, 11.71], [8.243, 2.182, 8.261], [1.803, 5.106, 10.254], [2.145, 10.183, 7.072], [6.48, 2.259, 6.281], [2.025, 10.387, 11.164], [10.131, 0.107, 7.502], [10.202, 5.732, 6.576], [5.666, 10.126, 12.307], [7.892, 6.78, 5.863], [8.597, 5.654, 6.807], [3.987, 2.076, 7.09], [8.492, 9.428, 5.625], [9.966, 4.761, 9.676], [0.5, 4.326, 10.85], [3.873, 6.423, 9.543], [7.761, 3.176, 10.64], [5.31, 1.259, 6.722], [0.48, 10.253, 5.066], [3.62, 2.136, 9.74], [3.064, 2.584, 8.288], [1.575, 10.447, 9.584], [6.306, 6.929, 10.573], [2.675, 5.5, 8.923], [4.995, 6.011, 10.632], [3.621, 4.903, 13.079], [2.509, 8.62, 16.982], [0.558, 5.508, 15.671], [2.405, 9.56, 21.019], [0.589, 0.491, 19.142], [9.211, 0.775, 14.973], [5.181, 1.28, 16.706], [9.403, 9.56, 21.017], [4.065, 10.068, 16.439], [2.417, 7.279, 18.661], [4.155, 9.234, 22.832], [4.028, 2.673, 18.921], [7.505, 2.735, 18.166], [2.003, 3.079, 16.874], [2.4, 1.588, 20.817], [0.762, 4.693, 17.494], [3.258, 0.424, 14.808], [1.763, 2.924, 13.971], [5.904, 4.309, 21.017], [0.666, 5.834, 19.235], [9.405, 4.312, 21.021], [5.947, 8.667, 19.004], [9.35, 1.616, 13.074], [4.154, 1.542, 22.772], [0.653, 6.794, 22.782], [4.156, 0.173, 21.301], [4.62, 10.444, 19.056], [7.654, 6.792, 22.777], [2.405, 4.312, 21.016], [2.514, 5.707, 17.557], [9.452, 0.558, 17.101], [5.972, 9.154, 17.056], [5.711, 1.691, 18.598], [0.657, 3.982, 22.831], [7.661, 7.728, 18.977], [5.904, 8.088, 22.407], [0.653, 0.175, 21.302], [0.304, 4.256, 14.203], [7.653, 3.983, 22.833], [9.257, 5.555, 17.543], [0.653, 9.236, 22.83], [9.402, 1.589, 20.821], [10.757, 3.033, 18.706], [1.726, 1.65, 15.382], [0.616, 2.75, 11.176], [10.141, 2.598, 15.441], [9.136, 1.664, 18.7], [9.526, 7.186, 18.646], [9.403, 8.089, 22.408], [9.405, 6.84, 20.823], [4.155, 6.792, 22.779], [5.903, 2.837, 22.407], [5.902, 1.588, 20.821], [0.654, 1.542, 22.774], [2.131, 2.013, 18.651], [7.652, 9.234, 22.832], [2.303, 0.593, 17.242], [5.902, 6.836, 20.824], [7.509, 0.329, 19.244], [9.404, 2.837, 22.407], [2.403, 8.089, 22.411], [0.703, 8.411, 18.953], [4.335, 7.579, 18.951], [0.654, 5.427, 21.308], [5.905, 9.559, 21.015], [4.155, 5.426, 21.306], [7.655, 1.541, 22.778], [0.584, 9.69, 17.356], [7.655, 5.424, 21.306], [2.403, 6.84, 20.826], [2.404, 2.837, 22.403], [7.655, 0.175, 21.304], [4.154, 3.983, 22.831], [2.574, 6.958, 15.364], [5.05, 9.049, 14.852], [4.66, 4.773, 14.328], [9.826, 8.15, 16.84], [6.388, 5.895, 14.039], [4.958, 3.041, 15.512], [1.991, 7.366, 12.591], [4.043, 9.976, 13.191], [3.326, 3.677, 12.045], [0.48, 10.457, 15.198], [8.556, 5.379, 12.558], [9.001, 6.582, 15.758], [7.935, 3.781, 16.237], [8.772, 5.011, 14.497]]}, "run_times": ["melt and quench of 2 cells with the learned potential PET-MAD, 64 runs (158 atoms): 2,712 to 5,168 s each on 4 vCPUs (AMD EPYC, Intel Xeon).", "r²SCAN relaxation, 124 runs (158 atoms): 103 to 993 s each on 16 vCPUs (AMD EPYC, Intel Xeon).", "HSE06 single point, 3 runs (158 atoms): 887 to 1,082 s each on 16 vCPUs (Intel Xeon)."]}